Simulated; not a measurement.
{"formula": "C14H20N2O2", "space_group": "P2_1", "property": "orbital make-up of the electronic states", "method": {"name": "r²SCAN+rVV10, with Löwdin's projections of the states", "program": "our DFT code", "known_error": "In our tests on 61 crystals, our DFT code and VASP agreed within 0.05 eV on a centre and 1 point on a share nine times in ten, but another choice of orbitals often changes a share by 10 to 60% of itself, and typically moves a centre by 0.1 eV, or by 0.3 for an early metal's d and 0.7 for a metal's p."}, "notes": ["Our DFT code projects the states on free atoms' orbitals, made orthogonal by Löwdin's method, and our own script averages over energy, so counts and shares are approximate.", "A shell's centre is the mean energy of the middle 80% of its filled states, over all its element's atoms, and its marks are the means around their 10% and 90% points. Its count includes its share of the bonds, so a formally empty shell has one too.", "What a shell has below the lowest energy that is counted, as in the 2s bands of N, O and F, is left out, so its count can be short.", "Energies are from the valence-band top, and states are counted down to −12 eV. A shell may have gaps between its marks, so its centre is a mean and needn't be a level. Weight in a distant band can pull a mark far out, and the centre too.", "The shares of the highest filled and the lowest empty state are means over any states that are degenerate with them. Those within 0.3 eV can differ, since a flatter band nearby can outweigh that state.", "The rest of the states lies in shells that aren't named, such as most elements' outer s, or in no orbital, as between the atoms.", "The remaining notes are on the crystal's structure and ground state.", "In a crystal of molecules, the gap in r²SCAN+rVV10 was typically 35 to 45% narrower than by G₀W₀ in our tests."], "values": {"filled_shells": {"C 2p": {"electrons_per_atom": 2.8, "centre_eV": -5.5, "lower_mark_eV": -9.3, "upper_mark_eV": -2.2}, "H 1s": {"electrons_per_atom": 0.7, "centre_eV": -5.77, "lower_mark_eV": -9.6, "upper_mark_eV": -3.0}, "O 2p": {"electrons_per_atom": 4.7, "centre_eV": -3.96, "lower_mark_eV": -8.3, "upper_mark_eV": -1.4}, "N 2p": {"electrons_per_atom": 3.2, "centre_eV": -4.42, "lower_mark_eV": -9.2, "upper_mark_eV": -0.1}}, "shares_within_0.3_eV_of_the_valence_band_top_percent": {"N 2p": 62, "C 2p": 17, "H 1s": 13, "O 2p": 1, "the rest": 6}, "shares_within_0.3_eV_of_the_conduction_band_bottom_percent": {"C 2p": 87, "H 1s": 3, "N 2p": 1, "the rest": 8}, "shares_of_the_highest_filled_state_percent": {"N 2p": 62, "C 2p": 17, "H 1s": 13, "O 2p": 1, "the rest": 6}, "shares_of_the_lowest_empty_state_percent": {"C 2p": 87, "H 1s": 4, "N 2p": 1, "the rest": 8}}, "structure": {"cell": {"a": 5.859, "b": 6.744, "c": 15.233, "beta": 92.52}, "sites": [["C", "2a", 0.0154, 0, 0.3843], ["C", "2a", 0.0653, 0.4724, 0.5323], ["C", "2a", 0.1173, 0.5985, 0.6802], ["C", "2a", 0.1658, 0.4853, 0.0103], ["C", "2a", 0.2458, 0.5638, 0.2638], ["C", "2a", 0.2796, 0.5457, 0.5131], ["C", "2a", 0.2823, 0.7214, 0.1937], ["C", "2a", 0.333, 0.6707, 0.662], ["C", "2a", 0.3637, 0.1047, 0.674], ["C", "2a", 0.3989, 0.7693, 0.8229], ["C", "2a", 0.4113, 0.6438, 0.5774], ["C", "2a", 0.4136, 0.2892, 0.1065], ["C", "2a", 0.4276, 0.6545, 0.1184], ["C", "2a", 0.4907, 0.7758, 0.7292], ["H", "2a", 0.0373, 0.8934, 0.5172], ["H", "2a", 0.0504, 0.6168, 0.745], ["H", "2a", 0.1143, 0.7699, 0.1676], ["H", "2a", 0.1568, 0.0433, 0.9927], ["H", "2a", 0.1829, 0.9447, 0.3691], ["H", "2a", 0.1362, 0.4461, 0.2361], ["H", "2a", 0.1822, 0.3619, 0.9644], ["H", "2a", 0.1857, 0.6262, 0.976], ["H", "2a", 0.1498, 0.6332, 0.3159], ["H", "2a", 0.2392, 0.0314, 0.6297], ["H", "2a", 0.2606, 0.8755, 0.8301], ["H", "2a", 0.2713, 0.1609, 0.7303], ["H", "2a", 0.344, 0.5239, 0.4481], ["H", "2a", 0.33, 0.6216, 0.8338], ["H", "2a", 0.3649, 0.8527, 0.223], ["H", "2a", 0.3488, 0.1914, 0.2681], ["H", "2a", 0.4249, 0.7697, 0.0681], ["H", "2a", 0.429, 0.2336, 0.6396], ["H", "2a", 0.3949, 0.1351, 0.8589], ["H", "2a", 0.4222, 0.201, 0.4377], ["O", "2a", 0.0485, 0.9796, 0.9503], ["O", "2a", 0.3227, 0.1349, 0.0773], ["N", "2a", 0.3489, 0.4705, 0.0767], ["N", "2a", 0.4496, 0.4708, 0.3037]], "relaxed_in": "r²SCAN+rVV10", "starting_structure": "a measured one from the Crystallography Open Database"}, "ground_state": {"method": "r²SCAN+rVV10", "program": "our DFT code", "energy_above_hull_meV_per_atom": 153, "magnetic_order": "none"}, "notes_on_the_results": {"notes": ["The remaining notes are on the crystal's structure and ground state.", "Its volume ends 5% smaller than in the measured structure from which it began. The calculation leaves out thermal and zero-point expansion."]}, "run_times": {"this_property": ["Our DFT code, r²SCAN+rVV10 single point with density of states (76 atoms, 60 k-points, 360-point k-mesh for the density of states): 4.8 min on 16 vCPUs (Intel Xeon)."]}}